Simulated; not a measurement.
{"formula": "Ca3Pt5Al6", "space_group": "Pmmn", "property": "relaxed structure and formation energy", "method": {"name": "r²SCAN", "program": "our DFT code", "known_error": "On alloys and other crystals with few anions or none in our tests, it missed measured formation enthalpies by 0.05 eV per atom and volumes by 1.5% on average. Its competing phases and elements may have used any of our builds. Put on one zero, their energies agreed within 0.13 meV per atom in nine of ten, but about one magnetic run in fifty ended in another state."}, "notes": ["A learned potential took the relaxation's first steps, and DFT finished it. No distortion of lower symmetry was looked for, except any that an order of spins or orbitals brings, so the crystal may be unstable against one.", "The values with spin–orbit coupling rest on a further run, with no atom moved. All the others leave it out. In our tests on six compounds, our DFT code and VASP differed by 0.01 eV per atom on average in the coupling's effect on the formation energy.", "The hull is built from a list of measured and predicted phases of these elements, in the same method. Most of those were relaxed by a learned potential and then loosely by DFT, which in a few left the potential's cell as it was.", "In our tests the cohesive energies of 22 transition metals missed by 0.4 eV per atom on average, and a compound carries its elements' errors in proportion.", "The states at the Fermi level are averaged over about 0.1 eV.", "A label such as Ca1 counts that element's sites, in the structure's order.", "The formation energy is relative to fcc Ca, fcc Pt and fcc Al.", "Our list of phases has no other structure of this formula, so none was compared."], "values": {"formation_energy_eV_per_atom": -1.043, "energy_above_hull_meV_per_atom": 18, "cohesive_energy_eV_per_atom": 5.06, "band_gap_eV": 0.0, "states_at_fermi_level_per_eV_per_atom": 0.43, "unenhanced_sommerfeld_coefficient_mJ_per_K2_per_mol_of_atoms": 1.01, "density_g_per_cm3": 8.22, "volume_Å3_per_atom": 18.15, "magnetic_order": "none", "formation_energy_with_spin_orbit_eV_per_atom": -1.028, "band_gap_with_spin_orbit_eV": 0.0, "states_at_fermi_level_with_spin_orbit_per_eV_per_atom": 0.41, "dimensions_of_bonding": 3, "is_polar": false, "nearest_neighbours_Å": {"Pt–Al": 2.52, "Ca–Al": 2.97, "Ca–Pt": 2.99}, "neighbours": {"Ca1": "6 Pt (2 at 2.99 and 4 at 3.18 Å) and 10 Al at 3.34 to 3.64 Å", "Ca2": "8 Al at 2.97 to 3.22 Å and 6 Pt (2 at 3.02, 2 at 3.07 and 2 at 3.31 Å)", "Pt1": "6 Al (2 at 2.58, 2 at 2.59 and 2 at 3.02 Å), 2 Pt at 2.94 Å and 4 Ca at 3.31 Å", "Pt2": "5 Al (2 at 2.56, 1 at 2.58 and 2 at 2.59 Å), 2 Pt at 2.94 and 2.95 Å and 3 Ca (1 at 2.99 and 2 at 3.07 Å)", "Pt3": "5 Al at 2.52 to 2.73 Å and 4 Ca (2 at 3.02 and 2 at 3.18 Å)", "Al1": "6 Pt (4 at 2.59 and 2 at 3.02 Å), 2 Al at 2.82 Å and 2 Ca at 2.97 Å", "Al2": "4 Pt (2 at 2.56 and 2 at 2.58 Å), 4 Al at 2.90 Å and 4 Ca (2 at 3.22 and 2 at 3.53 Å)", "Al3": "4 Pt (2 at 2.52, 1 at 2.59 and 1 at 2.62 Å), 4 Al (2 at 2.90 and 2 at 3.21 Å) and 4 Ca (2 at 3.09, 1 at 3.14 and 1 at 3.34 Å) [distorted cuboctahedron]", "Al4": "4 Pt (2 at 2.56, 1 at 2.58 and 1 at 2.73 Å), 3 Al (1 at 2.82 and 2 at 3.09 Å) and 5 Ca (2 at 3.06, 1 at 3.16 and 2 at 3.47 Å)"}, "shortest_distances_of_other_pairs_Å": {"Ca–Ca": 3.9}, "lowest_mixture_of_other_formulas": [{"formula": "CaPt2Al2", "space_group": "I4/mmm", "share_of_atoms": 0.357, "formation_energy_eV_per_atom": -1.108, "structure_is_from": "OQMD"}, {"formula": "CaPt3Al5", "space_group": "Pnma", "share_of_atoms": 0.321, "formation_energy_eV_per_atom": -1.036, "structure_is_by_analogy": true}, {"formula": "CaPtAl", "space_group": "Pnma", "share_of_atoms": 0.321, "formation_energy_eV_per_atom": -1.034, "structure_is_from": "the Materials Project"}], "energy_above_that_mixture_meV_per_atom": 18}, "structure": {"origin_choice": 2, "cell": {"a": 4.201, "b": 12.78, "c": 9.467}, "sites": [["Ca", "2a", 0.25, 0.25, 0.2325], ["Ca", "4e", 0.25, 0.5547, 0.2518], ["Pt", "2a", 0.25, 0.25, 0.6904], ["Pt", "4e", 0.25, 0.1345, 0.9584], ["Pt", "4e", 0.25, 0.5917, 0.6326], ["Al", "2b", 0.25, 0.75, 0.0809], ["Al", "2b", 0.25, 0.75, 0.4672], ["Al", "4e", 0.25, 0.0942, 0.5152], ["Al", "4e", 0.25, 0.565, 0.9183]], "relaxed_in": "r²SCAN", "before_relaxation": {"source": "a calculated one from the Alexandria database", "space_group": "Pmmn", "origin_choice": 2, "cell": {"a": 4.225, "b": 12.879, "c": 9.507}, "sites": [["Ca", "2a", 0.25, 0.25, 0.234], ["Ca", "4e", 0.25, 0.5552, 0.2515], ["Pt", "2a", 0.25, 0.25, 0.6899], ["Pt", "4e", 0.25, 0.1337, 0.9589], ["Pt", "4e", 0.25, 0.5914, 0.6334], ["Al", "2b", 0.25, 0.75, 0.08], ["Al", "2b", 0.25, 0.75, 0.4678], ["Al", "4e", 0.25, 0.0939, 0.5153], ["Al", "4e", 0.25, 0.5652, 0.9158]]}}, "notes_on_the_results": {"notes": ["No lower state came from starting with parallel or opposed spins."]}, "run_times": {"relaxation_and_ground_state": ["The learned potential PET-MAD, first guess at the structure, which DFT may not use (28 atoms): 22 s on 4 vCPUs (AMD EPYC).", "Our DFT code, r²SCAN single point (28 atoms, 20 k-points, spin-polarised): 56 s on 4 vCPUs (Intel Xeon).", "Our DFT code, r²SCAN single point, 15 runs: from 6 s (28 atoms, 84 k-points, light settings) to 39 s (28 atoms, 72 k-points, spin-polarised, light settings) on 16 vCPUs, summing to 4.1 min.", "Our DFT code, r²SCAN relaxation (28 atoms, 84 k-points, 5 steps): 14 s on 16 vCPUs (AMD EPYC).", "Our DFT code, r²SCAN single point with band energies (28 atoms, 84 k-points, bands at 117 k-points): 2.6 min on 16 vCPUs (Intel Xeon).", "Our DFT code, r²SCAN single point with density of states (28 atoms, 63 k-points, 504-point k-mesh for the density of states): 37 s on 16 vCPUs (Intel Xeon).", "Our DFT code, r²SCAN+SOC single point with density of states (28 atoms, 63 k-points, 504-point k-mesh for the density of states): 4.2 min on 16 vCPUs (Intel Xeon).", "Together these used 3.2 vCPU-hours."]}}